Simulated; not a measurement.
{"formula": "NTe2O7", "space_group": "Pnma", "property": "Bader charges", "method": {"name": "r²SCAN+rVV10, with Bader's analysis of the density", "program": "our DFT code", "known_error": "In our tests on over 100 crystals, our DFT code's and VASP's mean charges of an element differed by 0.01 e in the median, and by about 0.3 e at most, in perchlorates, where our DFT code's match a calculation with all the electrons."}, "notes": ["Sites are numbered by element in the order of the structure's list, and are given only where an element's atoms differ by 0.05 e or more.", "A Bader charge is not an oxidation state: in a salt it's usually smaller, and in an alloy it also counts how the atoms share the space.", "Our own script averages the atoms' charges, and gives any maximum of the density on a bond between two like atoms of a non-metal or metalloid to those atoms.", "Electrons between the atoms, as in an electride, count as an atom's unless the density has a maximum there.", "The values leave out spin–orbit coupling.", "The remaining notes are on the crystal's structure and ground state.", "Without a U, r²SCAN+rVV10 can turn an insulating oxide or halide with moments into a metal.", "r²SCAN+rVV10 can give a metal moments that are too large, or that the real one lacks, and can choose the wrong order."], "caution": "The crystal's structure or ground state is in some doubt; see the notes after the results.", "structure": {"cell": {"a": 15.176, "b": 8.7, "c": 4.366}, "sites": [["N", "4c", 0.0584, 0.25, 0.2206], ["Te", "8d", 0.1698, 0.5732, -0.0591], ["O", "4c", 0.1027, 0.25, -0.0234], ["O", "4c", 0.2572, 0.25, 0.3405], ["O", "4c", 0.4031, 0.25, 0.5935], ["O", "8d", 0.0373, 0.1256, 0.3353], ["O", "8d", 0.212, 0.5424, 0.346]], "relaxed_in": "r²SCAN+rVV10", "starting_structure": "a calculated one from the Materials Project"}, "values": {"mean_charges_e": {"N": 0.93, "Te": 2.51, "O": -0.85}, "charges_of_unlike_sites_e": {"O1": -0.44, "O2": -1.16, "O3": -1.13, "O4": -0.44, "O5": -1.17}, "mean_basin_volumes_Å3": {"N": 5.2, "Te": 17.1, "O": 15.0}}, "ground_state": {"method": "r²SCAN+rVV10", "program": "our DFT code", "energy_above_hull_meV_per_atom": 185, "magnetic_order": "ferromagnetic", "kind_of_order_is_decided_in_this_method": false}, "notes_on_the_results": {"notes": ["The remaining notes are on the crystal's structure and ground state.", "The crystal's relaxation moved far from the starting structure.", "The magnetic order is undecided, since the lowest states are too close to rank with confidence."]}, "run_times": {"this_property": ["Our DFT code, r²SCAN+rVV10 single point with Bader charges (40 atoms, 180 k-points, spin-polarised): 84 s on 16 vCPUs (AMD EPYC)."]}}